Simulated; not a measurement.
{"formula": "TbB4", "space_group": "P4/mbm", "property": "the elastic constants, and the bulk, shear and Young's moduli, in a hybrid", "method": {"name": "small strains in a hybrid, starting from the crystal as relaxed in r²SCANh", "program": "dft", "run_in": "r²SCANh", "as_run": ["The DFT code strained the relaxed crystal in r²SCANh. Its stresses are corrected for a coarse k-mesh by runs of r²SCAN. r²SCAN has next to no gap there, so that correction is rough. With unscreened exchange a metal's shear constants may be further off."], "in_general": "The crystal is strained slightly along each independent direction, in the hybrid that relaxed it and its own magnetic order. Each cell's atoms are relaxed on a coarse k-mesh, and r²SCAN's change of stress on a fine one corrects for that, except in a magnetic or correlated insulator, or where a strain nearly closes r²SCAN's gap. The moduli are Hill's means at 0 K. The DFT code relaxes the crystal and each strained cell's atoms, and gives the stresses. Our own scripts combine them and fit the constants.", "caveats": ["Those differ slightly, which adds to the error of any difference between the runs, and can by itself fail a check.", "Our PAW files hold the 4f electrons of Tb in the core, as those of a trivalent ion, so its 4f moments and levels are left out unless a method treats that shell by name."]}, "caution": "Some of these results are doubtful; see the notes after them.", "values": {"bulk_modulus_in_GPa": 188, "shear_modulus_in_GPa": 156, "Young's_modulus_in_GPa": 366}, "structure": {"cell": {"a": 7.101, "c": 4.022}, "sites": [["Tb", "4g", 0.1809, 0.6809, 0], ["B", "4e", 0, 0, 0.204], ["B", "4h", 0.4129, 0.9129, 0.5], ["B", "8j", 0.0387, 0.1753, 0.5]], "relaxed_in": "r²SCANh", "starting_structure": "a measured one from the Crystallography Open Database"}, "notes_on_the_results": {"notes": ["The DFT code strained the relaxed crystal in r²SCANh. Its stresses are corrected for a coarse k-mesh by runs of r²SCAN. r²SCAN has next to no gap there, so that correction is rough. With unscreened exchange a metal's shear constants may be further off.", "Elastic constants in GPa (atoms relaxed under strains of about 2%, x along a and y in the plane of a and b): C₁₁ = 475, C₁₂ = 75.0, C₁₃ = 33.6, C₃₃ = 464, C₄₄ = 119, C₆₆ = 143.", "A polycrystal, by Hill's mean: bulk modulus 188 GPa, shear modulus 156 GPa, Young's modulus 366 GPa, Poisson's ratio 0.18.", "With 108 k-points on the coarse mesh in place of 54, the bulk and shear moduli are 189 and 156 GPa, and single strains' stiffnesses move by up to 1%.", "Held at the hybrid's lattice and not its own, and with its atoms relaxed, r²SCAN gives a bulk modulus of 189 GPa and a shear modulus of 155 GPa."], "on_the_method": {"caveats": ["With 108 k-points on the coarse mesh in place of 54, the bulk and shear moduli are 189 and 156 GPa, and single strains' stiffnesses move by up to 1%."]}}, "run_times": {"this_calculation": ["r²SCAN relaxation in a fixed cell for the elastic constants, 5 runs (20 atoms, 896 k-points): from 34 s (5 steps) to 5.0 min (6 steps) on 16 vCPUs, summing to 13 min.", "r²SCANh relaxation in a fixed cell for the elastic constants, 4 runs (20 atoms, 54 k-points): from 5.1 min (4 steps) to 13 min (5 steps) on 16 vCPUs (Intel Xeon), summing to 37 min.", "r²SCAN single point for the elastic constants, 8 runs (20 atoms): from 14 s (54 k-points) to 22 s (108 k-points) on 4 vCPUs (Intel Xeon), summing to 2.3 min.", "r²SCAN single point for the elastic constants, 4 runs (20 atoms, 896 k-points): 34 to 64 s each on 16 vCPUs (Intel Xeon), summing to 3.1 min.", "r²SCANh single point for the elastic constants, 4 runs (20 atoms, 108 k-points): 2.9 to 5.0 min each on 16 vCPUs, summing to 16 min.", "Together these used 19 vCPU-hours."]}}